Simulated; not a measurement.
{"formula": "C14H10CoN6O4", "space_group": "Cc", "property": "refractive index and optical absorption", "method": {"name": "r²SCAN+rVV10 by independent particles, moved to HSE06's gap, without excitons, local fields, phonons or spin–orbit coupling", "program": "dft", "known_error": "We have no test on magnets, and in our tests on 54 other crystals with direct gaps over 1.2 eV, it missed the refractive index measured below the gap by 3% on average."}, "notes": ["The onsets share the error of HSE06's gap. In our tests on 44 magnetic insulators of 3d metals, HSE06 missed the measured gap, mostly an edge of absorption, by 0.7 eV on average, and was usually too wide.", "Coordinates of k are in the reciprocal axes of the conventional cell.", "The remaining notes are on the crystal's structure and ground state.", "Without a U, the gap in r²SCAN+rVV10 of a compound with moments on an open d shell can be several times too narrow.", "r²SCAN+rVV10 can choose the wrong magnetic order, or give one to a crystal that really has none."], "caution": "Some of these results are doubtful; see the notes after them.", "structure": {"cell": {"a": 14.341, "b": 12.192, "c": 9.085, "beta": 108.8}, "sites": [["Co", "4a", -0.0012, 0.1268, -0.0009], ["C", "4a", 0.0039, 0.3981, 0.1941], ["C", "4a", 0.0419, 0.0397, 0.3075], ["C", "4a", 0.0841, 0.2451, 0.6833], ["C", "4a", 0.1245, 0.2972, 0.5836], ["C", "4a", 0.1321, 0.2595, 0.8426], ["C", "4a", 0.2095, 0.3633, 0.6383], ["C", "4a", 0.218, 0.3237, 0.8963], ["C", "4a", 0.2581, 0.3778, 0.7951], ["C", "4a", 0.3194, 0.014, 0.0887], ["C", "4a", 0.3309, 0.0905, 0.5336], ["C", "4a", 0.4021, 0.0579, 0.197], ["C", "4a", 0.4207, 0.1476, 0.5852], ["C", "4a", 0.4483, 0.4814, 0.2056], ["C", "4a", 0.4925, -0.0009, 0.7492], ["O", "4a", 0.0772, 0.0096, 0.4454], ["O", "4a", 0.0757, 0.1136, 0.241], ["O", "4a", 0.4116, 0.4886, 0.5678], ["O", "4a", 0.4152, 0.4057, 0.2701], ["N", "4a", 0.1111, 0.2227, 0.9713], ["N", "4a", 0.1781, 0.2589, 0.0962], ["N", "4a", 0.2424, 0.3191, 0.054], ["N", "4a", 0.27, 0.1593, 0.4276], ["N", "4a", 0.3159, 0.2512, 0.4139], ["N", "4a", 0.4066, 0.2461, 0.5081], ["H", "4a", 0.0176, 0.1969, 0.6397], ["H", "4a", 0.0547, 0.4605, 0.8346], ["H", "4a", 0.0736, 0.3549, 0.2306], ["H", "4a", 0.0893, 0.2876, 0.4597], ["H", "4a", 0.1978, 0.1479, 0.3577], ["H", "4a", 0.238, 0.403, 0.5549], ["H", "4a", 0.2495, 0.0565, 0.0497], ["H", "4a", 0.3023, 0.3519, 0.1392], ["H", "4a", 0.3222, 0.4296, 0.8391], ["H", "4a", 0.3978, 0.1391, 0.2429]], "relaxed_in": "r²SCAN+rVV10", "starting_structure": "a measured one from the Crystallography Open Database"}, "values": {"refractive_index_at_long_wavelengths": 1.68, "electronic_permittivity": 2.82, "refractive_index_at_589_nm": 1.71, "refractive_index_at_589_nm_by_polarisation": {"at 19° from a": 1.65, "along b": 1.68, "at 38° from c": 1.78}, "birefringence_at_long_wavelengths": 0.124, "birefringence_at_589_nm": 0.131, "abbe_number": 34, "onset_of_direct_absorption_at_1_per_μm_eV": 4.1, "onset_above_band_gap_eV": 0.01, "onset_of_direct_absorption_at_10_per_μm_eV": 5.48, "direct_absorption_at_589_nm_per_μm": 0, "efficiency_of_an_ideal_solar_cell_0.5_μm_thick_by_direct_absorption_percent": 0.0}, "ground_state": {"method": "r²SCAN+rVV10", "program": "dft", "energy_above_hull_meV_per_atom": 239, "magnetic_order": "antiferromagnetic"}, "notes_on_the_results": {"notes": ["Every transition is moved up by 2.38 eV, which makes the least direct gap 4.10 eV, as in HSE06. That is also its band gap, to within 0.02 eV.", "The transition across r²SCAN+rVV10's least direct gap, at the zone-boundary point k = (0, 0, 0.5), is forbidden or nearly so: its Kane energy 2|p|²/m is under 0.01 eV. The first transition at that point whose mean Kane energy is 1 eV or more lies 2.55 eV higher.", "Some polarisation reaches 1 per μm at 4.10 eV, but from 4.17 to 4.66 eV none does, and only at 4.70 eV do they all. The first polarisation lies along b and the last along b, 0° apart. In between, the strongest absorption falls back to 0.00 per μm, at 4.29 eV.", "Up to 11 eV, the mean ε₂, smoothed by 0.1 eV, has 6 peaks, of which the lowest in energy and the most prominent are 0.38 at 5.0 eV, 5.2 at 6.7 eV, 3.8 at 8.3 eV and 1.7 at 10.5 eV.", "The shift exceeds the gap that it corrects, so the strength of the absorption near the edge is uncertain. Where that absorption is strong, the index is uncertain too, even at long wavelengths. In a magnet one shift for all transitions is crude, and those within an ion's own shell, which colour many such crystals, are missing. Local fields would lower the index and the absorption most for light polarised perpendicular to its chains.", "A weaker band lies below the main absorption, and the onset at 1 per μm may be either's."]}, "run_times": {"this_property": ["HSE06 single point with band energies (70 atoms, 12 k-points, bands at 4 k-points, spin-polarised): 2.2 min on 32 vCPUs (AMD EPYC).", "r²SCAN+rVV10 single point with independent-particle optics (70 atoms, 48 k-points, 24-point k-mesh for the optics, 323 bands, k·p interpolation between the k-points, spin-polarised): 5.2 min on 16 vCPUs (AMD EPYC).", "r²SCAN+rVV10 single point with independent-particle optics (70 atoms, 48 k-points, 1 k-point for the optics, 102 empty bands, spin-polarised): 9.2 min on 16 vCPUs (AMD EPYC).", "Together these used 5.0 vCPU-hours."]}}